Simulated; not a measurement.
{"formula": "TcPt3", "space_group": "I4/mmm", "property": "relaxed structure and formation energy", "method": {"name": "r²SCAN", "program": "our DFT code", "known_error": "On alloys and other crystals with few anions or none in our tests, it missed measured formation enthalpies by 0.05 eV per atom and volumes by 1.5% on average. Its competing phases and elements may have used any of our builds. Put on one zero, their energies agreed within 0.13 meV per atom in nine of ten, but about one magnetic run in fifty ended in another state."}, "notes": ["A learned potential took the relaxation's first steps, and DFT finished it. No distortion of lower symmetry was looked for, except any that an order of spins or orbitals brings, so the crystal may be unstable against one.", "The values with spin–orbit coupling rest on a further run, with no atom moved and the spins started along c. All the others leave it out. In our tests on six compounds, our DFT code and VASP differed by 0.01 eV per atom on average in the coupling's effect on the formation energy.", "The hull is built from a list of measured and predicted phases of these elements, in the same method. Most of those were relaxed by a learned potential and then loosely by DFT, which in a few left the potential's cell as it was.", "In our tests the cohesive energies of 22 transition metals missed by 0.4 eV per atom on average, and a compound carries its elements' errors in proportion.", "The density takes Tc's mass number as 98.", "The states at the Fermi level are averaged over about 0.1 eV.", "A label such as Pt1 counts that element's sites, in the structure's order.", "The formation energy is relative to hcp Tc and fcc Pt.", "The relaxed crystal is itself among the listed phases, one from the Materials Project.", "Technetium has no stable isotope, so this crystal is radioactive."], "caution": "Some of these results are doubtful; see the notes after them.", "structure": {"cell": {"a": 3.893, "c": 7.913}, "sites": [["Tc", "2a", 0, 0, 0], ["Pt", "2b", 0, 0, 0.5], ["Pt", "4d", 0, 0.5, 0.25]], "relaxed_in": "r²SCAN", "before_relaxation": {"source": "a calculated one from the Materials Project", "space_group": "I4/mmm", "cell": {"a": 3.878, "c": 7.937}, "sites": [["Tc", "2a", 0, 0, 0], ["Pt", "2b", 0, 0, 0.5], ["Pt", "4d", 0, 0.5, 0.25]]}}, "values": {"formation_energy_eV_per_atom": -0.124, "energy_above_hull_meV_per_atom": 54, "cohesive_energy_eV_per_atom": 5.95, "band_gap_eV": 0.0, "states_at_fermi_level_per_eV_per_atom": 0.57, "unenhanced_sommerfeld_coefficient_mJ_per_K2_per_mol_of_atoms": 1.34, "density_g_per_cm3": 18.92, "volume_Å3_per_atom": 14.99, "magnetic_order": "antiferromagnetic", "kind_of_order_is_decided_in_this_method": true, "net_moment_μB_per_formula_unit": 0.0, "formation_energy_with_spin_orbit_eV_per_atom": -0.109, "band_gap_with_spin_orbit_eV": 0.0, "states_at_fermi_level_with_spin_orbit_per_eV_per_atom": 0.66, "dimensions_of_bonding": 3, "is_polar": false, "nearest_neighbours_Å": {"Pt–Pt": 2.75, "Tc–Pt": 2.75}, "neighbours": {"Tc": "12 Pt (4 at 2.75 and 8 at 2.78 Å) [cuboctahedron]", "Pt1": "4 Tc at 2.75 Å and 8 Pt at 2.78 Å [cuboctahedron]", "Pt2": "8 Pt (4 at 2.75 and 4 at 2.78 Å) and 4 Tc at 2.78 Å [cuboctahedron]"}, "shortest_distances_of_other_pairs_Å": {"Tc–Tc": 3.89}, "lowest_mixture_of_other_formulas": [{"formula": "Tc2Pt7", "space_group": "C2/m", "share_of_atoms": 0.75, "formation_energy_eV_per_atom": -0.164, "structure_is_by_analogy": true}, {"formula": "TcPt2", "space_group": "I4/mmm", "share_of_atoms": 0.25, "formation_energy_eV_per_atom": -0.202, "structure_is_from": "Alexandria"}], "energy_above_that_mixture_meV_per_atom": 49}, "notes_on_the_results": {"notes": ["The crystal lies 54 meV per atom above another structure of this formula, one from Alexandria in space group P4/mmm. That structure has a formation energy of −0.178 eV per atom and 14.9 Å³ per atom, and is listed with 4 atoms in its primitive cell. On its own mesh of k-points, that structure's gap is zero in r²SCAN.", "Only some starts reach its moments, and DFT often gives such a metal moments that the real one lacks, so this one's may not be real."]}, "run_times": {"relaxation_and_ground_state": ["Our DFT code, r²SCAN single point, 11 runs: from 6 s (4 atoms, 600 k-points, light settings) to 32 s (8 atoms, 300 k-points, spin-polarised, light settings) on 4 vCPUs (Intel Xeon), summing to 2.4 min.", "Our DFT code, r²SCAN single point, 3 runs (spin-polarised): from 25 s (16 atoms, 256 k-points, light settings) to 53 s (8 atoms, 1,728 k-points) on 16 vCPUs (Intel Xeon), summing to 1.7 min.", "Our DFT code, r²SCAN relaxation, 2 runs (4 atoms, 600 k-points): 9 s (4 steps) and 15 s (5 steps) on 4 vCPUs (Intel Xeon).", "Our DFT code, r²SCAN relaxation, 4 runs: from 9 s (4 atoms, 3,456 k-points, 4 steps) to 38 s (8 atoms, 1,728 k-points, spin-polarised, 4 steps) on 16 vCPUs, summing to 87 s.", "Our DFT code, r²SCAN single point with band energies (8 atoms, 1,728 k-points, bands at 514 k-points, spin-polarised): 91 s on 16 vCPUs (Intel Xeon).", "Our DFT code, r²SCAN single point with density of states (8 atoms, 192 k-points, 1,536-point k-mesh for the density of states, spin-polarised): 18 s on 16 vCPUs (Intel Xeon).", "Our DFT code, r²SCAN+SOC single point with density of states (8 atoms, 192 k-points, 1,536-point k-mesh for the density of states): 1.8 min on 16 vCPUs (Intel Xeon).", "Together these used 2.0 vCPU-hours."]}}